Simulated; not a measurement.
{"formula": "HI2", "space_group": "C2/m", "property": "band gap", "method": {"name": "HSE06, without phonons or spin–orbit coupling, but for the values that name the coupling", "program": "dft", "known_error": "In our tests HSE06 closed several narrow gaps, of up to 0.3 eV, and an optical one of 0.75 eV. A zero can also be false where the real crystal has a lower symmetry."}, "notes": ["The calculation keeps the crystal's symmetry, so it could miss a gap that needs orbitals or charges to order, or atoms to pair."], "caution": "The crystal's structure or ground state is in some doubt; see the notes after the results.", "structure": {"cell": {"a": 5.594, "b": 11.396, "c": 6.897, "beta": 92.94}, "sites": [["H", "4i", 0.0495, 0, 1.0382], ["I", "4g", 0, 0.2873, 0], ["I", "4i", 0.2465, 0, 0.445]], "relaxed_in": "r²SCAN+rVV10", "starting_structure": "a calculated one from the Alexandria database"}, "values": {"band_gap_eV": 0.0, "band_gap_with_spin_orbit_eV": 0.0}, "ground_state": {"method": "r²SCAN+rVV10", "program": "dft", "energy_above_hull_meV_per_atom": 83, "band_gap_eV": 0.0, "band_gap_with_spin_orbit_eV": 0.0, "magnetic_order": "none"}, "notes_on_the_results": {"notes": ["The bands touch, cross or nearly do, so any gap is under 0.05 eV.", "The band edges aren't followed once the gap has closed, so how far the bands overlap or have crossed is unknown.", "When HSE06 is made self-consistent with spin–orbit coupling, any gap is still under 0.05 eV.", "The remaining notes are on the crystal's structure and ground state.", "The crystal's relaxation moved far from the starting structure.", "The ground state's bands, in r²SCAN+rVV10, touch or overlap only slightly, and that functional can close a real gap."]}, "run_times": {"this_property": ["HSE06 single point with band energies (6 atoms, 80 k-points, bands at 6 k-points): 27 s on 16 vCPUs (Intel Xeon).", "HSE06+SOC single point with band energies (6 atoms, 80 k-points, bands at 3 k-points): 2.8 min on 16 vCPUs (Intel Xeon).", "Together these used 51 vCPU-minutes."]}}